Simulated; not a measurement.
{"material": "amorphous Hf₀.₈Nb₀.₂O₂.₁ on 4H-SiC", "family": "amorphous insulators on GaN and silicon carbide", "design": {"channel": "4H-SiC", "host": "Hf", "guest": "Nb", "share": 0.2, "nitrogen": 0}, "what": "one periodic stack of amorphous Hf₀.₈Nb₀.₂O₂.₁ and 4H-SiC(0001), with two interfaces", "formula": "Hf24Nb6C120H24O75Si120", "method": "Quenched from the melt with the learned potential PET-MAD, and partly relaxed in r²SCAN with the channel's inner planes held. The barriers use this stack's line-up, HSE06 edges for the channel, and dielectric-dependent PBE0 edges for the vibrating glass. The channel is two mirrored halves, whose backs are capped with hydrogen and face each other across a gap.", "check_against_measurements": {"summary": "Barriers for holes were compared with 18 photoemission values from three groups, mostly of simple oxides on GaN. A change of insulator within one group's values was 0.63 eV off, against 1.03 eV for predicting no change, but among the metal oxides alone it was hardly better than predicting no change. Barriers for electrons failed the same check (1.6 eV off, no better than no change), and oxynitrides, the interface's own dipole and the other properties are unchecked.", "properties": {"barrier for holes": {"bar": "missed, with an error in a change of 0.63 eV, where 0.5 was allowed and predicting no change gives 1.03", "least_change_taken_as_resolved": "0.65 eV"}}, "failed": {"barrier for electrons": "an error in a change of 1.63 eV, against a bar of 0.50 and 1.60 for predicting no change"}}, "known_limit": "Against 12 measured cases on GaN and SiC, ten of this method's conduction edges were within about 0.8 eV, as often high as low. MgO's was about 3 eV too low, and that of an oxide of Al and Ti 1.5 eV too high. So a change in the barrier for electrons between insulators was no better than predicting none.", "caveats": ["By our own rule, a cell is partly crystallised if its cations' strongest Bragg peak is over half a perfect crystal's. Glassy ones have 0.15 to 0.4 of it, and some lie between.", "The hybrid's gaps of these glasses can miss those of real films by about 2 eV either way. Silica's is 9.9 eV against a measured 8.9 (Afanas'ev and Stesmans, 2000), and MgO's barriers on GaN are 2.3 eV for holes and 0.1 for electrons, against a measured 1.2 and 2.8 (Supardan and colleagues, 2019)."], "against_photoemission": "This very pair wasn't compared. In the check's HfO₂ on 4H-SiC, the insulator's conduction edge over the channel's valence edge is 0.23 eV above one group's measured value, and the barrier for holes is 0.57 eV above one group's measured value. This design may miss by another amount.", "quench_ps": 13.8, "partly_crystallised": false, "strongest_bragg_peak_of_the_cations": 0.347, "barriers_ev": {"electrons": 0.343, "holes": 2.072}, "r2scan_gap_at_one_k_point_ev": 1.962, "largest_force_left_ev_angstrom": 0.038, "structure_from_learned_potential": {"lattice_angstrom": [[9.228, 5.328, 0.0], [-9.228, 5.328, 0.0], [0.0, 0.0, 43.611]], "sites_fractional": [["Si", 0.9983, 0.5014, 0.6288], ["Si", 0.1651, 0.8379, 0.6293], ["Si", 0.9975, 0.0015, 0.6303], ["Si", 0.1657, 0.341, 0.6313], ["Si", 0.3296, 0.6667, 0.6301], ["Si", 0.336, 0.1698, 0.6279], ["Si", 0.4991, 0.5021, 0.6282], ["Si", 0.6668, 0.8337, 0.6281], ["Si", 0.4989, 0.9986, 0.6254], ["Si", 0.6662, 0.3345, 0.6274], ["Si", 0.8336, 0.6702, 0.6286], ["Si", 0.8328, 0.1694, 0.6279], ["C", 0.1648, 0.6696, 0.6149], ["C", 0.3322, 0.0014, 0.6135], ["C", 0.1664, 0.1704, 0.6168], ["C", 0.3321, 0.5019, 0.6146], ["C", 0.4985, 0.8312, 0.6143], ["C", 0.5005, 0.3357, 0.6137], ["C", 0.6672, 0.6681, 0.6138], ["C", 0.8331, 0.0019, 0.6141], ["C", 0.6659, 0.1681, 0.6132], ["C", 0.8325, 0.5023, 0.6145], ["C", 0.9987, 0.8365, 0.6143], ["C", 0.9995, 0.3358, 0.6142], ["Si", 0.1663, 0.6671, 0.5712], ["Si", 0.3325, 1.0, 0.5703], ["Si", 0.1663, 0.1675, 0.5718], ["Si", 0.3326, 0.5002, 0.5713], ["Si", 0.4994, 0.8321, 0.5707], ["Si", 0.5, 0.3337, 0.5705], ["Si", 0.6669, 0.667, 0.5706], ["Si", 0.8336, 0.0002, 0.5709], ["Si", 0.6668, 0.1671, 0.5701], ["Si", 0.8334, 0.5006, 0.5708], ["Si", 0.9996, 0.8339, 0.571], ["Si", 0.0004, 0.334, 0.571], ["C", 0.1667, 0.5, 0.5563], ["C", 0.3333, 0.8333, 0.5563], ["C", 0.1667, 1.0, 0.5563], ["C", 0.3333, 0.3333, 0.5563], ["C", 0.5, 0.6667, 0.5563], ["C", 0.5, 0.1667, 0.5563], ["C", 0.6667, 0.5, 0.5563], ["C", 0.8333, 0.8333, 0.5563], ["C", 0.6667, 1.0, 0.5563], ["C", 0.8333, 0.3333, 0.5563], ["C", 0.0, 0.6667, 0.5563], ["C", 0.0, 0.1667, 0.5563], ["Si", 0.1667, 0.5, 0.5129], ["Si", 0.3333, 0.8333, 0.5129], ["Si", 0.1667, 1.0, 0.5129], ["Si", 0.3333, 0.3333, 0.5129], ["Si", 0.5, 0.6667, 0.5129], ["Si", 0.5, 0.1667, 0.5129], ["Si", 0.6667, 0.5, 0.5129], ["Si", 0.8333, 0.8333, 0.5129], ["Si", 0.6667, 1.0, 0.5129], ["Si", 0.8333, 0.3333, 0.5129], ["Si", 0.0, 0.6667, 0.5129], ["Si", 0.0, 0.1667, 0.5129], ["C", 0.1667, 0.6667, 0.4985], ["C", 0.3333, 0.0, 0.4985], ["C", 0.1667, 0.1667, 0.4985], ["C", 0.3333, 0.5, 0.4985], ["C", 0.5, 0.8333, 0.4985], ["C", 0.5, 0.3333, 0.4985], ["C", 0.6667, 0.6667, 0.4985], ["C", 0.8333, 0.0, 0.4985], ["C", 0.6667, 0.1667, 0.4985], ["C", 0.8333, 0.5, 0.4985], ["C", 0.0, 0.8333, 0.4985], ["C", 0.0, 0.3333, 0.4985], ["Si", 0.1667, 0.6667, 0.4552], ["Si", 0.3333, 0.0, 0.4552], ["Si", 0.1667, 0.1667, 0.4552], ["Si", 0.3333, 0.5, 0.4552], ["Si", 0.5, 0.8333, 0.4552], ["Si", 0.5, 0.3333, 0.4552], ["Si", 0.6667, 0.6667, 0.4552], ["Si", 0.8333, 0.0, 0.4552], ["Si", 0.6667, 0.1667, 0.4552], ["Si", 0.8333, 0.5, 0.4552], ["Si", 0.0, 0.8333, 0.4552], ["Si", 0.0, 0.3333, 0.4552], ["C", 1.0, 0.5, 0.4409], ["C", 0.1667, 0.8333, 0.4409], ["C", 0.0, 0.0, 0.4409], ["C", 0.1667, 0.3333, 0.4409], ["C", 0.3333, 0.6667, 0.4409], ["C", 0.3333, 0.1667, 0.4409], ["C", 0.5, 0.5, 0.4409], ["C", 0.6667, 0.8333, 0.4409], ["C", 0.5, 1.0, 0.4409], ["C", 0.6667, 0.3333, 0.4409], ["C", 0.8333, 0.6667, 0.4409], ["C", 0.8333, 0.1667, 0.4409], ["Si", 1.0, 0.5, 0.3974], ["Si", 0.1667, 0.8333, 0.3974], ["Si", 0.0, 0.0, 0.3974], ["Si", 0.1667, 0.3333, 0.3974], ["Si", 0.3333, 0.6667, 0.3974], ["Si", 0.3333, 0.1667, 0.3974], ["Si", 0.5, 0.5, 0.3974], ["Si", 0.6667, 0.8333, 0.3974], ["Si", 0.5, 1.0, 0.3974], ["Si", 0.6667, 0.3333, 0.3974], ["Si", 0.8333, 0.6667, 0.3974], ["Si", 0.8333, 0.1667, 0.3974], ["C", 0.1667, 0.6667, 0.383], ["C", 0.3333, 0.0, 0.383], ["C", 0.1667, 0.1667, 0.383], ["C", 0.3333, 0.5, 0.383], ["C", 0.5, 0.8333, 0.383], ["C", 0.5, 0.3333, 0.383], ["C", 0.6667, 0.6667, 0.383], ["C", 0.8333, 0.0, 0.383], ["C", 0.6667, 0.1667, 0.383], ["C", 0.8333, 0.5, 0.383], ["C", 0.0, 0.8333, 0.383], ["C", 0.0, 0.3333, 0.383], ["H", 0.1667, 0.6667, 0.3584], ["H", 0.3333, 0.0, 0.3584], ["H", 0.1667, 0.1667, 0.3584], ["H", 0.3333, 0.5, 0.3584], ["H", 0.5, 0.8333, 0.3584], ["H", 0.5, 0.3333, 0.3584], ["H", 0.6667, 0.6667, 0.3584], ["H", 0.8333, 0.0, 0.3584], ["H", 0.6667, 0.1667, 0.3584], ["H", 0.8333, 0.5, 0.3584], ["H", 0.0, 0.8333, 0.3584], ["H", 0.0, 0.3333, 0.3584], ["Si", 0.0017, 0.5074, 0.999], ["Si", 0.1686, 0.8352, 0.0024], ["Si", 0.002, 0.0034, 0.0003], ["Si", 0.1667, 0.3339, 0.9998], ["Si", 0.3371, 0.6659, 0.999], ["Si", 0.3309, 0.1672, 0.0021], ["Si", 0.5013, 0.4983, 0.0004], ["Si", 0.6673, 0.8317, 0.0006], ["Si", 0.4985, 0.0014, 0.0008], ["Si", 0.6669, 0.3294, 0.9984], ["Si", 0.8366, 0.6708, 0.9987], ["Si", 0.8283, 0.1645, 0.9995], ["C", 0.1703, 0.6678, 0.0143], ["C", 0.3336, 0.0009, 0.0158], ["C", 0.165, 0.1683, 0.0154], ["C", 0.3337, 0.4991, 0.0145], ["C", 0.5013, 0.8345, 0.0138], ["C", 0.5019, 0.3324, 0.0141], ["C", 0.6693, 0.6668, 0.0144], ["C", 0.8333, 0.0003, 0.014], ["C", 0.6654, 0.1655, 0.015], ["C", 0.8323, 0.5014, 0.0129], ["C", 0.0007, 0.8353, 0.0146], ["C", 0.9978, 0.3354, 0.0124], ["Si", 0.1674, 0.6664, 0.0577], ["Si", 0.3336, 0.0002, 0.0584], ["Si", 0.1662, 0.167, 0.0581], ["Si", 0.3332, 0.4998, 0.0576], ["Si", 0.5002, 0.8335, 0.0575], ["Si", 0.5008, 0.3333, 0.0576], ["Si", 0.6675, 0.6667, 0.0577], ["Si", 0.8332, 0.0001, 0.0576], ["Si", 0.6665, 0.1666, 0.0578], ["Si", 0.8328, 0.5002, 0.057], ["Si", 0.9997, 0.8336, 0.0579], ["Si", 0.9994, 0.3339, 0.0569], ["C", 0.1667, 0.5, 0.072], ["C", 0.3333, 0.8333, 0.072], ["C", 0.1667, 1.0, 0.072], ["C", 0.3333, 0.3333, 0.072], ["C", 0.5, 0.6667, 0.072], ["C", 0.5, 0.1667, 0.072], ["C", 0.6667, 0.5, 0.072], ["C", 0.8333, 0.8333, 0.072], ["C", 0.6667, 1.0, 0.072], ["C", 0.8333, 0.3333, 0.072], ["C", 0.0, 0.6667, 0.072], ["C", 0.0, 0.1667, 0.072], ["Si", 0.1667, 0.5, 0.1155], ["Si", 0.3333, 0.8333, 0.1155], ["Si", 0.1667, 1.0, 0.1155], ["Si", 0.3333, 0.3333, 0.1155], ["Si", 0.5, 0.6667, 0.1155], ["Si", 0.5, 0.1667, 0.1155], ["Si", 0.6667, 0.5, 0.1155], ["Si", 0.8333, 0.8333, 0.1155], ["Si", 0.6667, 1.0, 0.1155], ["Si", 0.8333, 0.3333, 0.1155], ["Si", 0.0, 0.6667, 0.1155], ["Si", 0.0, 0.1667, 0.1155], ["C", 0.1667, 0.6667, 0.1299], ["C", 0.3333, 0.0, 0.1299], ["C", 0.1667, 0.1667, 0.1299], ["C", 0.3333, 0.5, 0.1299], ["C", 0.5, 0.8333, 0.1299], ["C", 0.5, 0.3333, 0.1299], ["C", 0.6667, 0.6667, 0.1299], ["C", 0.8333, 0.0, 0.1299], ["C", 0.6667, 0.1667, 0.1299], ["C", 0.8333, 0.5, 0.1299], ["C", 0.0, 0.8333, 0.1299], ["C", 0.0, 0.3333, 0.1299], ["Si", 0.1667, 0.6667, 0.1732], ["Si", 0.3333, 0.0, 0.1732], ["Si", 0.1667, 0.1667, 0.1732], ["Si", 0.3333, 0.5, 0.1732], ["Si", 0.5, 0.8333, 0.1732], ["Si", 0.5, 0.3333, 0.1732], ["Si", 0.6667, 0.6667, 0.1732], ["Si", 0.8333, 0.0, 0.1732], ["Si", 0.6667, 0.1667, 0.1732], ["Si", 0.8333, 0.5, 0.1732], ["Si", 0.0, 0.8333, 0.1732], ["Si", 0.0, 0.3333, 0.1732], ["C", 1.0, 0.5, 0.1875], ["C", 0.1667, 0.8333, 0.1875], ["C", 0.0, 0.0, 0.1875], ["C", 0.1667, 0.3333, 0.1875], ["C", 0.3333, 0.6667, 0.1875], ["C", 0.3333, 0.1667, 0.1875], ["C", 0.5, 0.5, 0.1875], ["C", 0.6667, 0.8333, 0.1875], ["C", 0.5, 1.0, 0.1875], ["C", 0.6667, 0.3333, 0.1875], ["C", 0.8333, 0.6667, 0.1875], ["C", 0.8333, 0.1667, 0.1875], ["Si", 1.0, 0.5, 0.2309], ["Si", 0.1667, 0.8333, 0.2309], ["Si", 0.0, 0.0, 0.2309], ["Si", 0.1667, 0.3333, 0.2309], ["Si", 0.3333, 0.6667, 0.2309], ["Si", 0.3333, 0.1667, 0.2309], ["Si", 0.5, 0.5, 0.2309], ["Si", 0.6667, 0.8333, 0.2309], ["Si", 0.5, 1.0, 0.2309], ["Si", 0.6667, 0.3333, 0.2309], ["Si", 0.8333, 0.6667, 0.2309], ["Si", 0.8333, 0.1667, 0.2309], ["C", 0.1667, 0.6667, 0.2454], ["C", 0.3333, 0.0, 0.2454], ["C", 0.1667, 0.1667, 0.2454], ["C", 0.3333, 0.5, 0.2454], ["C", 0.5, 0.8333, 0.2454], ["C", 0.5, 0.3333, 0.2454], ["C", 0.6667, 0.6667, 0.2454], ["C", 0.8333, 0.0, 0.2454], ["C", 0.6667, 0.1667, 0.2454], ["C", 0.8333, 0.5, 0.2454], ["C", 0.0, 0.8333, 0.2454], ["C", 0.0, 0.3333, 0.2454], ["H", 0.1667, 0.6667, 0.2699], ["H", 0.3333, 0.0, 0.2699], ["H", 0.1667, 0.1667, 0.2699], ["H", 0.3333, 0.5, 0.2699], ["H", 0.5, 0.8333, 0.2699], ["H", 0.5, 0.3333, 0.2699], ["H", 0.6667, 0.6667, 0.2699], ["H", 0.8333, 0.0, 0.2699], ["H", 0.6667, 0.1667, 0.2699], ["H", 0.8333, 0.5, 0.2699], ["H", 0.0, 0.8333, 0.2699], ["H", 0.0, 0.3333, 0.2699], ["O", 0.1154, 0.3465, 0.8963], ["Hf", 0.8017, 0.0159, 0.6954], ["O", 0.5035, 0.1807, 0.9134], ["O", 0.3929, 0.678, 0.8963], ["O", 0.1608, 0.3647, 0.6682], ["O", 0.6898, 0.8945, 0.8414], ["O", 0.696, 0.6253, 0.8377], ["Hf", 0.0101, 0.8387, 0.6968], ["O", 0.4975, 0.0002, 0.6634], ["O", 0.9977, 0.009, 0.9624], ["O", 0.0283, 0.0422, 0.8587], ["O", 0.2857, 0.3799, 0.794], ["O", 0.159, 0.8558, 0.6664], ["O", 0.5074, 0.5035, 0.9635], ["Hf", 0.1632, 0.5173, 0.6967], ["O", 0.2261, 0.1206, 0.9084], ["O", 0.8708, 0.2141, 0.8458], ["Nb", 0.8293, 0.8623, 0.931], ["Hf", 0.5219, 0.8627, 0.8681], ["O", 0.9964, 0.6536, 0.7131], ["O", 0.1617, 0.3241, 0.9625], ["O", 0.9999, 0.57, 0.901], ["Hf", 0.7211, 0.2605, 0.8212], ["O", 0.9832, 0.9914, 0.6683], ["O", 0.9268, 0.1134, 0.7325], ["Hf", 0.8768, 0.648, 0.8228], ["O", 0.2299, 0.7985, 0.7923], ["O", 0.3444, 0.1446, 0.7961], ["O", 0.1517, 0.5006, 0.8471], ["O", 0.8986, 0.0415, 0.9133], ["O", 0.836, 0.6728, 0.6671], ["O", 0.313, 0.1545, 0.9652], ["O", 0.5022, 0.6558, 0.7254], ["O", 0.4213, 0.4385, 0.9038], ["O", 0.8672, 0.8501, 0.8047], ["Hf", 0.8202, 0.4535, 0.7009], ["O", 0.5671, 0.0597, 0.8363], ["O", 0.6844, 0.863, 0.7695], ["O", 0.0553, 0.7812, 0.8444], ["O", 0.5899, 0.9918, 0.9054], ["Hf", 0.4268, 0.2628, 0.881], ["O", 0.8224, 0.841, 0.7155], ["O", 0.5563, 0.3153, 0.8444], ["O", 0.0594, 0.8878, 0.7432], ["Hf", 0.117, 0.9313, 0.8746], ["Hf", 0.4854, 0.6306, 0.9337], ["O", 0.5545, 0.5245, 0.7873], ["Nb", 0.0286, 0.6912, 0.9324], ["Hf", 0.9031, 0.9403, 0.7604], ["O", 0.6374, 0.2546, 0.722], ["Hf", 0.3687, 0.9818, 0.8175], ["O", 0.3295, 0.3318, 0.8486], ["O", 0.3406, 0.8105, 0.8441], ["O", 0.4881, 0.0102, 0.9628], ["O", 0.5093, 0.5084, 0.6652], ["Hf", 0.8985, 0.0482, 0.8296], ["O", 0.3555, 0.6645, 0.9619], ["O", 0.6122, 0.3154, 0.7884], ["Hf", 0.6256, 0.7239, 0.8087], ["O", 0.804, 0.1486, 0.9619], ["O", 0.9919, 0.126, 0.7883], ["O", 0.0107, 0.5469, 0.962], ["O", 0.8203, 0.2493, 0.7845], ["O", 0.618, 0.9735, 0.7153], ["O", 0.9896, 0.4962, 0.6667], ["O", 0.673, 0.308, 0.9615], ["O", 0.8606, 0.4573, 0.8411], ["O", 0.3649, 0.1747, 0.6657], ["O", 0.8078, 0.2866, 0.9044], ["O", 0.6663, 0.325, 0.6658], ["Hf", 0.3128, 0.4916, 0.8714], ["O", 0.3741, 0.0509, 0.7212], ["O", 0.9532, 0.809, 0.9094], ["O", 0.6992, 0.5284, 0.7179], ["O", 0.4172, 0.3089, 0.7464], ["O", 0.271, 0.7111, 0.7308], ["Nb", 0.4925, 0.1373, 0.6883], ["O", 0.3126, 0.6596, 0.6672], ["Hf", 0.9969, 0.3041, 0.7607], ["Nb", 0.4349, 0.3436, 0.8098], ["O", 0.4414, 0.6403, 0.8386], ["O", 0.1987, 0.4106, 0.7325], ["O", 0.6674, 0.7525, 0.9075], ["O", 0.6738, 0.831, 0.6659], ["O", 0.9084, 0.6245, 0.7797], ["Hf", 0.4852, 0.8348, 0.7457], ["O", 0.204, 0.8489, 0.9093], ["O", 0.4218, 0.6772, 0.7815], ["O", 0.9519, 0.3973, 0.7238], ["O", 0.6675, 0.8156, 0.9625], ["Hf", 0.0891, 0.696, 0.7564], ["O", 0.1733, 0.8422, 0.9645], ["O", 0.1018, 0.5181, 0.7801], ["O", 0.4818, 0.0104, 0.7733], ["Hf", 0.6432, 0.6502, 0.6955], ["Nb", 0.677, 0.1643, 0.9314], ["Hf", 0.331, 0.0212, 0.937], ["O", 0.3168, 0.0593, 0.8575], ["Hf", 0.2596, 0.6354, 0.8114], ["O", 0.8262, 0.1645, 0.6653], ["Nb", 0.4984, 0.1923, 0.7558], ["Hf", 0.3865, 0.4801, 0.7539], ["O", 0.8596, 0.6962, 0.9603], ["Hf", 0.9682, 0.3981, 0.8729], ["Hf", 0.1003, 0.1959, 0.9268]]}, "structure_after_r2scan": {"lattice_angstrom": [[9.228, 5.328, 0.0], [-9.228, 5.328, 0.0], [0.0, 0.0, 43.611]], "sites_fractional": [["Si", 0.998, 0.4995, 0.6289], ["Si", 0.1648, 0.8362, 0.6292], ["Si", 0.9973, 0.9998, 0.63], ["Si", 0.1658, 0.3383, 0.6306], ["Si", 0.3291, 0.6648, 0.6299], ["Si", 0.3359, 0.1686, 0.6281], ["Si", 0.4987, 0.5008, 0.6278], ["Si", 0.6667, 0.8326, 0.6278], ["Si", 0.4991, 0.9992, 0.6259], ["Si", 0.666, 0.3333, 0.6273], ["Si", 0.8335, 0.6689, 0.6283], ["Si", 0.8327, 0.1678, 0.6278], ["C", 0.1644, 0.6681, 0.6149], ["C", 0.332, 0.0003, 0.6137], ["C", 0.1664, 0.1685, 0.6166], ["C", 0.332, 0.5006, 0.6143], ["C", 0.4981, 0.8311, 0.6146], ["C", 0.5001, 0.3344, 0.6136], ["C", 0.6669, 0.667, 0.6136], ["C", 0.8331, 0.0008, 0.614], ["C", 0.6662, 0.1673, 0.6132], ["C", 0.8326, 0.5011, 0.6146], ["C", 0.9988, 0.8352, 0.6142], ["C", 0.9993, 0.3344, 0.6142], ["Si", 0.1661, 0.6668, 0.5713], ["Si", 0.3326, 0.9998, 0.5705], ["Si", 0.1664, 0.1671, 0.5717], ["Si", 0.3326, 0.5, 0.5711], ["Si", 0.4993, 0.8321, 0.5708], ["Si", 0.4999, 0.3334, 0.5705], ["Si", 0.6669, 0.6668, 0.5706], ["Si", 0.8336, 1.0, 0.5708], ["Si", 0.6668, 0.1669, 0.5702], ["Si", 0.8334, 0.5003, 0.5708], ["Si", 0.9995, 0.8337, 0.5709], ["Si", 0.0003, 0.3337, 0.571], ["C", 0.1667, 0.5, 0.5563], ["C", 0.3333, 0.8333, 0.5563], ["C", 0.1667, 1.0, 0.5563], ["C", 0.3333, 0.3333, 0.5563], ["C", 0.5, 0.6667, 0.5563], ["C", 0.5, 0.1667, 0.5563], ["C", 0.6667, 0.5, 0.5563], ["C", 0.8333, 0.8333, 0.5563], ["C", 0.6667, 1.0, 0.5563], ["C", 0.8333, 0.3333, 0.5563], ["C", 0.0, 0.6667, 0.5563], ["C", 0.0, 0.1667, 0.5563], ["Si", 0.1667, 0.5, 0.5129], ["Si", 0.3333, 0.8333, 0.5129], ["Si", 0.1667, 1.0, 0.5129], ["Si", 0.3333, 0.3333, 0.5129], ["Si", 0.5, 0.6667, 0.5129], ["Si", 0.5, 0.1667, 0.5129], ["Si", 0.6667, 0.5, 0.5129], ["Si", 0.8333, 0.8333, 0.5129], ["Si", 0.6667, 1.0, 0.5129], ["Si", 0.8333, 0.3333, 0.5129], ["Si", 0.0, 0.6667, 0.5129], ["Si", 0.0, 0.1667, 0.5129], ["C", 0.1667, 0.6667, 0.4985], ["C", 0.3333, 0.0, 0.4985], ["C", 0.1667, 0.1667, 0.4985], ["C", 0.3333, 0.5, 0.4985], ["C", 0.5, 0.8333, 0.4985], ["C", 0.5, 0.3333, 0.4985], ["C", 0.6667, 0.6667, 0.4985], ["C", 0.8333, 0.0, 0.4985], ["C", 0.6667, 0.1667, 0.4985], ["C", 0.8333, 0.5, 0.4985], ["C", 0.0, 0.8333, 0.4985], ["C", 0.0, 0.3333, 0.4985], ["Si", 0.1667, 0.6667, 0.4552], ["Si", 0.3333, 0.0, 0.4552], ["Si", 0.1667, 0.1667, 0.4552], ["Si", 0.3333, 0.5, 0.4552], ["Si", 0.5, 0.8333, 0.4552], ["Si", 0.5, 0.3333, 0.4552], ["Si", 0.6667, 0.6667, 0.4552], ["Si", 0.8333, 0.0, 0.4552], ["Si", 0.6667, 0.1667, 0.4552], ["Si", 0.8333, 0.5, 0.4552], ["Si", 0.0, 0.8333, 0.4552], ["Si", 0.0, 0.3333, 0.4552], ["C", 1.0, 0.5, 0.4409], ["C", 0.1667, 0.8333, 0.4409], ["C", 0.0, 0.0, 0.4409], ["C", 0.1667, 0.3333, 0.4409], ["C", 0.3333, 0.6667, 0.4409], ["C", 0.3333, 0.1667, 0.4409], ["C", 0.5, 0.5, 0.4409], ["C", 0.6667, 0.8333, 0.4409], ["C", 0.5, 1.0, 0.4409], ["C", 0.6667, 0.3333, 0.4409], ["C", 0.8333, 0.6667, 0.4409], ["C", 0.8333, 0.1667, 0.4409], ["Si", 1.0, 0.5, 0.3974], ["Si", 0.1667, 0.8333, 0.3974], ["Si", 0.0, 0.0, 0.3974], ["Si", 0.1667, 0.3333, 0.3974], ["Si", 0.3333, 0.6667, 0.3974], ["Si", 0.3333, 0.1667, 0.3974], ["Si", 0.5, 0.5, 0.3974], ["Si", 0.6667, 0.8333, 0.3974], ["Si", 0.5, 1.0, 0.3974], ["Si", 0.6667, 0.3333, 0.3974], ["Si", 0.8333, 0.6667, 0.3974], ["Si", 0.8333, 0.1667, 0.3974], ["C", 0.1667, 0.6667, 0.383], ["C", 0.3333, 0.0, 0.383], ["C", 0.1667, 0.1667, 0.383], ["C", 0.3333, 0.5, 0.383], ["C", 0.5, 0.8333, 0.383], ["C", 0.5, 0.3333, 0.383], ["C", 0.6667, 0.6667, 0.383], ["C", 0.8333, 0.0, 0.383], ["C", 0.6667, 0.1667, 0.383], ["C", 0.8333, 0.5, 0.383], ["C", 0.0, 0.8333, 0.383], ["C", 0.0, 0.3333, 0.383], ["H", 0.1667, 0.6667, 0.3584], ["H", 0.3333, 0.0, 0.3584], ["H", 0.1667, 0.1667, 0.3584], ["H", 0.3333, 0.5, 0.3584], ["H", 0.5, 0.8333, 0.3584], ["H", 0.5, 0.3333, 0.3584], ["H", 0.6667, 0.6667, 0.3584], ["H", 0.8333, 0.0, 0.3584], ["H", 0.6667, 0.1667, 0.3584], ["H", 0.8333, 0.5, 0.3584], ["H", 0.0, 0.8333, 0.3584], ["H", 0.0, 0.3333, 0.3584], ["Si", 0.0019, 0.5051, 0.999], ["Si", 0.1685, 0.8331, 0.0023], ["Si", 0.0023, 0.0016, 0.0004], ["Si", 0.1665, 0.3321, 0.9996], ["Si", 0.3376, 0.664, 0.9988], ["Si", 0.3303, 0.1658, 0.0014], ["Si", 0.5019, 0.4966, 0.0005], ["Si", 0.6677, 0.8301, 0.0004], ["Si", 0.499, 0.9996, 0.0006], ["Si", 0.667, 0.3272, 0.998], ["Si", 0.8369, 0.6686, 0.9988], ["Si", 0.8286, 0.1624, 0.9994], ["C", 0.1707, 0.6662, 0.0142], ["C", 0.3337, 0.9999, 0.0154], ["C", 0.1654, 0.167, 0.0152], ["C", 0.3338, 0.4974, 0.0142], ["C", 0.5015, 0.833, 0.0136], ["C", 0.5017, 0.3302, 0.0138], ["C", 0.6694, 0.6653, 0.0143], ["C", 0.8337, 0.9987, 0.014], ["C", 0.6658, 0.164, 0.0148], ["C", 0.8323, 0.4993, 0.0127], ["C", 0.0011, 0.8337, 0.0145], ["C", 0.998, 0.3337, 0.0123], ["Si", 0.1677, 0.6661, 0.0576], ["Si", 0.3336, 0.0001, 0.0582], ["Si", 0.1663, 0.1668, 0.058], ["Si", 0.3331, 0.4993, 0.0574], ["Si", 0.5002, 0.8332, 0.0574], ["Si", 0.5006, 0.3327, 0.0574], ["Si", 0.6676, 0.6664, 0.0576], ["Si", 0.8331, 0.9998, 0.0576], ["Si", 0.6664, 0.1663, 0.0577], ["Si", 0.8325, 0.4997, 0.0569], ["Si", 0.9997, 0.8333, 0.0578], ["Si", 0.9993, 0.3335, 0.0569], ["C", 0.1667, 0.5, 0.072], ["C", 0.3333, 0.8333, 0.072], ["C", 0.1667, 1.0, 0.072], ["C", 0.3333, 0.3333, 0.072], ["C", 0.5, 0.6667, 0.072], ["C", 0.5, 0.1667, 0.072], ["C", 0.6667, 0.5, 0.072], ["C", 0.8333, 0.8333, 0.072], ["C", 0.6667, 1.0, 0.072], ["C", 0.8333, 0.3333, 0.072], ["C", 0.0, 0.6667, 0.072], ["C", 0.0, 0.1667, 0.072], ["Si", 0.1667, 0.5, 0.1155], ["Si", 0.3333, 0.8333, 0.1155], ["Si", 0.1667, 1.0, 0.1155], ["Si", 0.3333, 0.3333, 0.1155], ["Si", 0.5, 0.6667, 0.1155], ["Si", 0.5, 0.1667, 0.1155], ["Si", 0.6667, 0.5, 0.1155], ["Si", 0.8333, 0.8333, 0.1155], ["Si", 0.6667, 1.0, 0.1155], ["Si", 0.8333, 0.3333, 0.1155], ["Si", 0.0, 0.6667, 0.1155], ["Si", 0.0, 0.1667, 0.1155], ["C", 0.1667, 0.6667, 0.1299], ["C", 0.3333, 0.0, 0.1299], ["C", 0.1667, 0.1667, 0.1299], ["C", 0.3333, 0.5, 0.1299], ["C", 0.5, 0.8333, 0.1299], ["C", 0.5, 0.3333, 0.1299], ["C", 0.6667, 0.6667, 0.1299], ["C", 0.8333, 0.0, 0.1299], ["C", 0.6667, 0.1667, 0.1299], ["C", 0.8333, 0.5, 0.1299], ["C", 0.0, 0.8333, 0.1299], ["C", 0.0, 0.3333, 0.1299], ["Si", 0.1667, 0.6667, 0.1732], ["Si", 0.3333, 0.0, 0.1732], ["Si", 0.1667, 0.1667, 0.1732], ["Si", 0.3333, 0.5, 0.1732], ["Si", 0.5, 0.8333, 0.1732], ["Si", 0.5, 0.3333, 0.1732], ["Si", 0.6667, 0.6667, 0.1732], ["Si", 0.8333, 0.0, 0.1732], ["Si", 0.6667, 0.1667, 0.1732], ["Si", 0.8333, 0.5, 0.1732], ["Si", 0.0, 0.8333, 0.1732], ["Si", 0.0, 0.3333, 0.1732], ["C", 1.0, 0.5, 0.1875], ["C", 0.1667, 0.8333, 0.1875], ["C", 0.0, 0.0, 0.1875], ["C", 0.1667, 0.3333, 0.1875], ["C", 0.3333, 0.6667, 0.1875], ["C", 0.3333, 0.1667, 0.1875], ["C", 0.5, 0.5, 0.1875], ["C", 0.6667, 0.8333, 0.1875], ["C", 0.5, 1.0, 0.1875], ["C", 0.6667, 0.3333, 0.1875], ["C", 0.8333, 0.6667, 0.1875], ["C", 0.8333, 0.1667, 0.1875], ["Si", 1.0, 0.5, 0.2309], ["Si", 0.1667, 0.8333, 0.2309], ["Si", 0.0, 0.0, 0.2309], ["Si", 0.1667, 0.3333, 0.2309], ["Si", 0.3333, 0.6667, 0.2309], ["Si", 0.3333, 0.1667, 0.2309], ["Si", 0.5, 0.5, 0.2309], ["Si", 0.6667, 0.8333, 0.2309], ["Si", 0.5, 1.0, 0.2309], ["Si", 0.6667, 0.3333, 0.2309], ["Si", 0.8333, 0.6667, 0.2309], ["Si", 0.8333, 0.1667, 0.2309], ["C", 0.1667, 0.6667, 0.2454], ["C", 0.3333, 0.0, 0.2454], ["C", 0.1667, 0.1667, 0.2454], ["C", 0.3333, 0.5, 0.2454], ["C", 0.5, 0.8333, 0.2454], ["C", 0.5, 0.3333, 0.2454], ["C", 0.6667, 0.6667, 0.2454], ["C", 0.8333, 0.0, 0.2454], ["C", 0.6667, 0.1667, 0.2454], ["C", 0.8333, 0.5, 0.2454], ["C", 0.0, 0.8333, 0.2454], ["C", 0.0, 0.3333, 0.2454], ["H", 0.1667, 0.6667, 0.2699], ["H", 0.3333, 0.0, 0.2699], ["H", 0.1667, 0.1667, 0.2699], ["H", 0.3333, 0.5, 0.2699], ["H", 0.5, 0.8333, 0.2699], ["H", 0.5, 0.3333, 0.2699], ["H", 0.6667, 0.6667, 0.2699], ["H", 0.8333, 0.0, 0.2699], ["H", 0.6667, 0.1667, 0.2699], ["H", 0.8333, 0.5, 0.2699], ["H", 0.0, 0.8333, 0.2699], ["H", 0.0, 0.3333, 0.2699], ["O", 0.1151, 0.3354, 0.8955], ["Hf", 0.8049, 0.0123, 0.6947], ["O", 0.5026, 0.1699, 0.9128], ["O", 0.398, 0.6715, 0.8954], ["O", 0.1608, 0.3576, 0.6676], ["O", 0.6889, 0.8775, 0.8419], ["O", 0.6518, 0.5647, 0.8316], ["Hf", 0.0098, 0.8345, 0.6968], ["O", 0.5009, 0.0067, 0.6639], ["O", 0.9994, 0.0056, 0.9624], ["O", 0.0269, 0.0271, 0.8577], ["O", 0.3175, 0.3726, 0.7928], ["O", 0.1573, 0.8509, 0.6663], ["O", 0.5102, 0.5, 0.9636], ["Hf", 0.1632, 0.5081, 0.6959], ["O", 0.2244, 0.1074, 0.9073], ["O", 0.8712, 0.2039, 0.846], ["Nb", 0.8311, 0.8557, 0.9315], ["Hf", 0.5201, 0.8562, 0.8675], ["O", 0.988, 0.6481, 0.7136], ["O", 0.1608, 0.3213, 0.9622], ["O", 0.0011, 0.5647, 0.9007], ["Hf", 0.7236, 0.2493, 0.8215], ["O", 0.9823, 0.988, 0.6681], ["O", 0.9277, 0.1069, 0.7326], ["Hf", 0.8625, 0.6297, 0.8211], ["O", 0.2265, 0.7934, 0.7915], ["O", 0.3754, 0.1551, 0.7956], ["O", 0.1524, 0.4904, 0.8466], ["O", 0.9037, 0.0345, 0.913], ["O", 0.8357, 0.6719, 0.6668], ["O", 0.3097, 0.1511, 0.9643], ["O", 0.4962, 0.6453, 0.7243], ["O", 0.4115, 0.4248, 0.905], ["O", 0.8516, 0.8247, 0.8044], ["Hf", 0.8164, 0.4469, 0.7011], ["O", 0.5677, 0.0435, 0.8348], ["O", 0.6815, 0.8594, 0.7687], ["O", 0.0368, 0.7635, 0.8437], ["O", 0.5944, 0.9856, 0.9048], ["Hf", 0.4229, 0.2475, 0.8798], ["O", 0.8219, 0.8358, 0.7154], ["O", 0.5642, 0.2927, 0.8455], ["O", 0.0571, 0.8821, 0.7434], ["Hf", 0.1142, 0.9149, 0.8741], ["Hf", 0.4852, 0.6234, 0.9338], ["O", 0.573, 0.5381, 0.7798], ["Nb", 0.0304, 0.6849, 0.9327], ["Hf", 0.901, 0.9314, 0.7603], ["O", 0.6436, 0.251, 0.7224], ["Hf", 0.3698, 0.9768, 0.8164], ["O", 0.3561, 0.3429, 0.8479], ["O", 0.3355, 0.8049, 0.8441], ["O", 0.4887, 0.0067, 0.9625], ["O", 0.5079, 0.5066, 0.6648], ["Hf", 0.8949, 0.0359, 0.8302], ["O", 0.356, 0.6608, 0.9616], ["O", 0.6317, 0.3283, 0.7877], ["Hf", 0.6147, 0.7178, 0.8058], ["O", 0.8042, 0.1438, 0.9617], ["O", 0.9884, 0.1109, 0.789], ["O", 0.0122, 0.5413, 0.9618], ["O", 0.8196, 0.2375, 0.7842], ["O", 0.6198, 0.961, 0.7146], ["O", 0.9899, 0.4924, 0.6669], ["O", 0.6725, 0.3039, 0.961], ["O", 0.8616, 0.4482, 0.8407], ["O", 0.3623, 0.1728, 0.6661], ["O", 0.8097, 0.2797, 0.9044], ["O", 0.666, 0.3244, 0.6656], ["Hf", 0.3142, 0.4828, 0.8715], ["O", 0.3818, 0.0417, 0.7222], ["O", 0.9557, 0.8018, 0.9093], ["O", 0.6927, 0.5212, 0.7166], ["O", 0.4171, 0.2914, 0.7411], ["O", 0.2653, 0.7004, 0.7298], ["Nb", 0.4926, 0.1408, 0.6892], ["O", 0.3118, 0.654, 0.667], ["Hf", 0.9955, 0.2959, 0.76], ["Nb", 0.4848, 0.3759, 0.8109], ["O", 0.4381, 0.6357, 0.8375], ["O", 0.1972, 0.4002, 0.7325], ["O", 0.6714, 0.7373, 0.908], ["O", 0.6752, 0.8288, 0.6655], ["O", 0.9092, 0.6087, 0.7801], ["Hf", 0.4815, 0.8243, 0.7442], ["O", 0.2071, 0.8405, 0.909], ["O", 0.4191, 0.6745, 0.7812], ["O", 0.9549, 0.3974, 0.7246], ["O", 0.6698, 0.8146, 0.9623], ["Hf", 0.0884, 0.6814, 0.7558], ["O", 0.1731, 0.838, 0.9643], ["O", 0.1046, 0.5089, 0.7804], ["O", 0.4845, 0.0011, 0.7728], ["Hf", 0.6424, 0.6481, 0.6947], ["Nb", 0.677, 0.1584, 0.9315], ["Hf", 0.3299, 0.0151, 0.9371], ["O", 0.3108, 0.0492, 0.8557], ["Hf", 0.2585, 0.6322, 0.8118], ["O", 0.827, 0.1615, 0.6652], ["Nb", 0.4982, 0.1831, 0.7574], ["Hf", 0.3902, 0.4592, 0.7511], ["O", 0.861, 0.692, 0.9602], ["Hf", 0.9704, 0.3909, 0.8731], ["Hf", 0.1064, 0.1891, 0.9273]]}, "definitions": "The barrier for holes is the channel's valence edge less the insulator's, and that for electrons is the insulator's conduction edge less the channel's. By our own rule, the glass's valence edge passes over one filled level for every 20 anions, which in oxides usually puts it 0.2 to 0.7 eV under the highest, and with nitrogen can put it further. Its conduction edge passes over up to as many empty levels that are spread over fewer than ten atoms.", "run_times": ["r²SCAN and HSE06 on the channel's crystal (8 atoms): 8 s on 16 vCPUs (Intel Xeon).", "melt, quench and vibrations of the glass with PET-MAD, 6 runs (93 atoms): 2,270 to 2,633 s each on 4 vCPUs (AMD EPYC).", "r²SCAN relaxation of the glass in the DFT code, 6 runs (93 atoms): 191 to 855 s each on 16 vCPUs (AMD EPYC, Intel Xeon).", "levels of the glass in the DFT code, once with HSE06 and twice with dielectric-dependent PBE0, 6 runs (93 atoms): 351 to 581 s each on 16 vCPUs (AMD EPYC).", "melt and quench of the insulator on the channel with PET-MAD, 10 runs (273 atoms): 1,448 to 2,198 s each on 16 vCPUs (AMD EPYC).", "r²SCAN relaxation of the stack in the DFT code, 10 runs (369 atoms): 221 to 509 s each on 16 vCPUs (AMD EPYC, Intel Xeon)."]}